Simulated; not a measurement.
{"formula": "Fe2Pd8Al", "space_group": "C2/m", "property": "orbital make-up of the electronic states", "method": {"name": "r²SCAN, with Löwdin's projections of the states", "program": "our DFT code", "known_error": "In our tests on 61 crystals, our DFT code and VASP agreed within 0.05 eV on a centre and 1 point on a share nine times in ten, but another choice of orbitals often changes a share by 10 to 60% of itself, and typically moves a centre by 0.1 eV, or by 0.3 for an early metal's d and 0.7 for a metal's p."}, "notes": ["Our DFT code projects the states on free atoms' orbitals, made orthogonal by Löwdin's method, and our own script averages over energy, so counts and shares are approximate.", "A shell's centre is the mean energy of the middle 80% of its filled states, over all its element's atoms, and its marks are the means around their 10% and 90% points. Its count includes its share of the bonds, so a formally empty shell has one too.", "Energies are from the Fermi level, and states are counted down to −12 eV, or −17 for Al 3p. A shell may have gaps between its marks, so its centre is a mean and needn't be a level. Weight in a distant band can pull a mark far out, and the centre too.", "Densities of states are of both spins, and are converged to about 5%, except beside narrow peaks and in dips. Those at the Fermi level are averaged over about 0.1 eV, so beside a steep edge they take in its tail.", "The rest of the states lies in shells that aren't named, such as most elements' outer s, or in no orbital, as between the atoms. Most metals' empty p shells aren't projected on, so their neighbours' counts and shares take in part of that weight.", "The remaining notes are on the crystal's structure and ground state.", "r²SCAN puts the magnetic metals Cr, Fe and Co too low in energy beside many of their compounds, so one that has been made can seem unstable, most of all where that element is among its competing phases.", "r²SCAN can give a metal moments that are too large, or that the real one lacks, and can choose the wrong order."], "structure": {"cell": {"a": 13.69, "b": 3.982, "c": 6.039, "beta": 105.45}, "sites": [["Fe", "4i", 0.2785, 0, 0.3499], ["Pd", "4i", 0.0986, 0, 0.4596], ["Pd", "4i", 0.1777, 0, 0.9229], ["Pd", "4i", 0.3514, 0, 0.7936], ["Pd", "4i", 0.4579, 0, 0.2612], ["Al", "2a", 0, 0, 0]], "relaxed_in": "r²SCAN", "starting_structure": "a calculated one from the Alexandria database"}, "values": {"filled_shells": {"Fe 3d": {"electrons_per_atom": 6.4, "centre_eV": -3.92, "lower_mark_eV": -5.5, "upper_mark_eV": -1.2}, "Pd 4d": {"electrons_per_atom": 9.3, "centre_eV": -3.0, "lower_mark_eV": -5.1, "upper_mark_eV": -1.1}, "Al 3p": {"electrons_per_atom": 2.0, "centre_eV": -3.82, "lower_mark_eV": -5.9, "upper_mark_eV": -0.8}}, "states_at_the_fermi_level_per_eV_per_atom": 0.5, "mean_states_per_eV_per_atom_in_ranges_from_the_fermi_level": {"−1.5 to 0 eV": 1.02, "−0.3 to 0 eV": 0.5, "0 to 0.3 eV": 0.52, "0 to 1.5 eV": 0.67}, "shares_at_the_fermi_level_percent": {"Pd 4d": 42, "Fe 3d": 30, "Al 3p": 6, "the rest": 22}, "states_at_the_fermi_level_per_eV_per_atom_of_its_element": {"Fe 3d": 0.82, "Pd 4d": 0.29, "Al 3p": 0.34}}, "ground_state": {"method": "r²SCAN", "program": "our DFT code", "energy_above_hull_meV_per_atom": 29, "magnetic_order": "ferromagnetic"}, "notes_on_the_results": {"notes": ["Within 1.5 eV of the Fermi level the density of states, per eV and atom and averaged over about 0.1 eV, is highest (1.59) at the lower end of that range. Within 1.5 eV of the Fermi level it is lowest (0.45) at the upper end of that range."]}, "run_times": {"this_property": ["Our DFT code, r²SCAN single point with density of states (11 atoms, 486 k-points, 3,179-point k-mesh for the density of states, spin-polarised): 3.0 min on 16 vCPUs (AMD EPYC)."]}}